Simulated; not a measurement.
{"formula": "AgBiSe2", "space_group": "R-3m", "property": "point defect", "of": {"defect": "Sr on Ag's site"}, "method": {"name": "r²SCAN supercell at one k-point, searched from several starting structures in PBEsol, corrected for its size, and set against HSE06's band edges", "program": "VASP 6.6.1, with our DFT code for the band edges and the permittivity, and pydefect 0.10.1 for the correction"}, "notes": ["Charges from +1 to −1 were calculated, in a supercell of 48 atoms whose images lie 10.9 Å apart. There, at one mean-value k-point, away from Γ, VASP relaxed ten defect structures with PBEsol, and then, with r²SCAN, the best at each charge that the defect held. A relaxation stops, often at its first step in the second functional, once it is predicted to gain under 4 meV more in the first or 8 meV in the second, and that gain is counted. One that runs out of steps may have up to 50 meV left. The size correction (after Kumagai and Oba) uses a static permittivity of 41 to 105 by axis.", "Only the nearest neighbours are listed, so longer bonds may be left out.", "The remaining notes are on the crystal's structure and ground state.", "A measured crystal that otherwise matches it is reported with a distortion to a lower symmetry, which the calculated one lacks.", "r²SCAN puts Cu's and Ag's filled d levels too high, so such a compound's gap is typically 0.6 to 1.1 eV too narrow, and can close.", "With spin–orbit coupling a gap in r²SCAN is usually too narrow, so it needn't be nearer the real one than the gap without."], "caution": "Some of these results are doubtful; see the notes after them.", "structure": {"cell": {"a": 4.171, "c": 19.801}, "sites": [["Ag", "3a", 0, 0, 0], ["Bi", "3b", 0, 0, 0.5], ["Se", "6c", 0, 0, 0.2538]], "relaxed_in": "r²SCAN", "starting_structure": "a measured one from the Crystallography Open Database"}, "values": {"host_band_gap_eV": 0.72, "stable_charges": [1, 0], "further_charges_may_be_stable": true, "transition_levels": [{"charges": "+1/0", "above_valence_band_eV": 0.72, "below_conduction_band_eV": 0.0, "kind": "shallow donor"}], "formation_energy_with_fermi_level_at_valence_band_top_eV": {"+1": 0.12, "0": 0.85}, "formation_energy_with_fermi_level_in_mid_gap_eV": 0.49, "growth_for_these_energies": {"favours_the_defect": "most", "chemical_potentials_from_elements_at_0_K_eV": {"Sr": -4.34, "Ag": 0.0}, "in_equilibrium_with": ["elemental Ag", "solid Bi₂Se₃ from the Materials Project", "solid Sr₄Bi₆Se₁₃ from the Materials Project"]}}, "ground_state": {"method": "r²SCAN", "program": "our DFT code", "energy_above_hull_meV_per_atom": 0, "magnetic_order": "none"}, "notes_on_the_results": {"notes": ["Aligned by the mean electrostatic potential, HSE06's valence-band top lies 0.24 eV below r²SCAN's, and its conduction-band bottom level with r²SCAN's, whose gap is 0.48 eV with the supercell's settings. These values leave out spin–orbit coupling, which narrows the ground state's gap by 0.28 eV. Unless it is said below, a deep level stays put while those edges move, so its depth changes by that edge's shift.", "The level (+1/0) is shallow: no deeper state of its electron was found by a search that began in PBEsol, and a hydrogen-like model with a calculated band mass of 0.19 free-electron masses binds it by under 0.01 eV.", "At a charge of +1, it has 6 Se at 3.02 Å, where Ag had 6 Se at 2.88 Å.", "At a charge of −1 the extra electrons spread widely from each of the search's usual starting structures that settled in PBEsol, whose conduction band lies too low. So four distorted starting structures were relaxed again at a k-point where that band lies 0.45 eV higher. The lowest structure that kept those electrons localised wasn't the best at that charge back at the usual k-point. A DX centre isn't ruled out.", "The remaining notes are on the crystal's structure and ground state.", "The crystal's relaxation began in space group P-3m1 with 12 atoms in the primitive cell, and ended within 0.03 Å of the higher symmetry of space group R-3m.", "Learned potentials relaxed some other structures of this formula and put them higher, and DFT didn't calculate them, so one may still be lower."], "on_the_method": {"known_error": "Twenty donors' levels were 0.15 eV from measured ones on average, but the seven deeper than 0.1 eV were 0.4 off and the worst 1.4; formation energies were 0.5 eV off for Schottky and Frenkel pairs, nearly all in halides, and a like calculation of neutral oxygen vacancies was 0.8 eV off."}}, "run_times": {"this_property": ["Our DFT code, HSE06 single point with band energies (4 atoms, 196 k-points, bands at 7 k-points): 80 s on 16 vCPUs (AMD EPYC).", "Our DFT code, HSE06 single point (4 atoms, 196 k-points): 23 s on 16 vCPUs (AMD EPYC).", "Our DFT code, r²SCAN single point with band energies (4 atoms, 196 k-points, bands at 4 k-points): 7 s on 4 vCPUs (AMD EPYC).", "Our DFT code, r²SCAN DFPT Γ-point phonons, permittivity and Born charges with their ground state (4 atoms, 256 k-points, 1,372-point k-mesh for the density and further k-points of its own for the field's response): 53 s on 16 vCPUs (AMD EPYC).", "pydefect, finite-size charge corrections, 10 runs: 2 to 4 s each on 4 vCPUs (AMD EPYC), summing to 30 s.", "Its runs, timed or not, include those on the perfect crystal, and any on an element, but not those behind its hull of competing phases."]}}